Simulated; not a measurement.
{"formula": "Y2Sc3Sn2", "space_group": "C2/m", "property": "Bader charges", "method": {"name": "r²SCAN, with Bader's analysis of the density", "program": "our DFT code", "known_error": "In our tests on over 100 crystals, our DFT code's and VASP's mean charges of an element differed by 0.01 e in the median, and by about 0.3 e at most, in perchlorates, where our DFT code's match a calculation with all the electrons."}, "notes": ["Sites are numbered by element in the order of the structure's list, and are given only where an element's atoms differ by 0.05 e or more.", "A Bader charge is not an oxidation state: in a salt it's usually smaller, and in an alloy it also counts how the atoms share the space.", "Our own script averages the atoms' charges, and gives any maximum of the density on a bond between two like atoms of a non-metal or metalloid to those atoms.", "Electrons between the atoms, as in an electride, count as an atom's unless the density has a maximum there.", "The values leave out spin–orbit coupling.", "The remaining notes are on the crystal's structure and ground state.", "r²SCAN can give a metal moments that are too large, or that the real one lacks, and can choose the wrong order."], "structure": {"cell": {"a": 11.553, "b": 4.282, "c": 8.181, "beta": 111.9}, "sites": [["Y", "4i", 0.363, 0, 0.2129], ["Sc", "2a", 0, 0, 0], ["Sc", "4i", 0.1228, 0, 0.4397], ["Sn", "4i", 0.3383, 0, 0.7913]], "relaxed_in": "r²SCAN", "starting_structure": "a calculated one from the Alexandria database"}, "values": {"mean_charges_e": {"Y": 1.33, "Sc": 0.79, "Sn": -2.51}, "charges_of_unlike_sites_e": {"Sc1": 0.98, "Sc2": 0.69}, "mean_basin_volumes_Å3": {"Y": 21.0, "Sc": 20.0, "Sn": 42.8}}, "ground_state": {"method": "r²SCAN", "program": "our DFT code", "energy_above_hull_meV_per_atom": 87, "magnetic_order": "antiferromagnetic"}, "run_times": {"this_property": ["Our DFT code, r²SCAN single point with Bader charges (14 atoms, 288 k-points, spin-polarised): 1.8 min on 16 vCPUs (Intel Xeon)."]}}